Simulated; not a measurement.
{"formula": "Sr2ZnBiN", "space_group": "P2_1/m", "property": "refractive index and optical absorption", "method": {"name": "r²SCAN+rVV10 by independent particles, moved to HSE06's gap, without excitons, local fields, phonons or spin–orbit coupling", "program": "dft", "known_error": "In our tests on 54 crystals with direct gaps over 1.2 eV, it missed the refractive index measured below the gap by 3% on average, while Abbe numbers were about a quarter too high, and absorption near the edge was often only half the measured."}, "notes": ["If p, d or f levels of Bi form a band edge, spin–orbit coupling mixes them, which can shrink the spread between polarisations.", "The remaining notes are on the crystal's structure and ground state.", "Without spin–orbit coupling, the gap in r²SCAN+rVV10 of a compound of Pb, Bi or Po can be far wider than the real one, as it is in PbTe and Bi₂Te₃.", "With spin–orbit coupling a gap in r²SCAN+rVV10 is usually too narrow, so it needn't be nearer the real one than the gap without."], "caution": "Some of these results are doubtful; see the notes after them.", "values": {"refractive_index_at_long_wavelengths": 3.08, "electronic_permittivity": 9.58, "refractive_index_at_589_nm": 3.8, "refractive_index_at_589_nm_by_polarisation": {"at 7° from c": 3.38, "along b": 4.03, "nearly perpendicular to the bc plane": 3.98}, "birefringence_at_long_wavelengths": 0.739, "birefringence_at_589_nm": 0.645, "abbe_number": null, "onset_of_direct_absorption_at_1_per_μm_eV": 0.94, "onset_above_band_gap_eV": 0.22, "onset_of_direct_absorption_at_10_per_μm_eV": 2.15, "direct_absorption_at_589_nm_per_μm": 9.7, "efficiency_of_an_ideal_solar_cell_0.5_μm_thick_by_direct_absorption_percent": 19.7}, "structure": {"cell": {"a": 7.15, "b": 4.231, "c": 8.881, "beta": 108.7}, "sites": [["Sr", "2e", 0.1925, 0.25, 0.3654], ["Sr", "2e", 0.1936, 0.25, 0.969], ["Zn", "2e", 0.555, 0.25, 0.7622], ["Bi", "2e", 0.686, 0.25, 0.303], ["N", "2e", 0.834, 0.25, 0.8332]], "relaxed_in": "r²SCAN+rVV10", "starting_structure": "a guess, made by putting other elements into another crystal's structure, and relaxing or resizing it with learned potentials"}, "ground_state": {"method": "r²SCAN+rVV10", "program": "dft", "energy_above_hull_meV_per_atom": 0, "magnetic_order": "none"}, "notes_on_the_results": {"notes": ["Every transition is moved up by 0.15 eV, which makes the least direct gap 0.73 eV, as in HSE06. That is also its band gap.", "The transition across r²SCAN+rVV10's least direct gap, at Γ, is allowed: its Kane energy 2|p|²/m is 3.12 eV, as a mean over polarisations.", "Some polarisation reaches 1 per μm at 0.75 eV, and at 2.21 eV all of them do, a spread of 1.46 eV. The first polarisation lies along b and the last at 16° from c, 90° apart.", "Up to 8 eV, the mean ε₂, smoothed, has peaks of 12 at 2.8 eV and 9.0 at 4.6 eV.", "Light of 589 nm lies above the direct gap, so the index there is the real part of a complex one, which we haven't tested and which can change fast with the wavelength. The mean index rises by 0.0952 from 656 to 486 nm, for an Abbe number of 29.4, which doesn't count, since the crystal absorbs at or near those wavelengths.", "The mean indices, the absorption, its onsets and the efficiency are from n and k averaged over the three principal polarisations, whose permittivities are the eigenvalues of the complex tensor. The electronic permittivity is the mean of those eigenvalues in the static limit, and so needn't be the mean index squared. At 589 nm the three polarisations have indices of 3.38, 3.98 and 4.03, and coefficients 4πk/λ of 0.55, 2.0 and 27 per μm. The onsets that are given for single polarisations are for linear ones, which needn't be these. Where the polarisations differ much, a real film or powder can be far from their mean, depending on its grains' size and orientation.", "Sunlight (AM1.5G) offers 59.2 mA/cm² above the band gap of 0.73 eV, of which a film 500 nm thick on a mirror, with no reflection at its front, absorbs 48.3. With only the radiative loss of a perfect absorber with that gap, a film's efficiency would be 19.7%.", "Spin–orbit coupling, which is left out, narrows the least direct gap by 0.12 eV, and may move the onsets by as much.", "The onsets share the error of HSE06's gap. In our tests on 27 semiconductors to which it gave under 1 eV, HSE06 missed the measured gap by 0.2 eV on average."]}, "run_times": {"this_property": ["HSE06 single point with band energies (10 atoms, 60 k-points, bands at 5 k-points): 18 s on 16 vCPUs (AMD EPYC).", "r²SCAN+rVV10 single point with independent-particle optics, 2 runs (10 atoms, 120 k-points): 35 s (1 k-point for the optics, 36 empty bands) and 22 min (67 empty bands) on 4 vCPUs (AMD EPYC).", "Together these used 96 vCPU-minutes."]}}